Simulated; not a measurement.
{"material": "amorphous Al₅₂Zr₂₀Si₁₉Mg₉ oxide", "nominal_atomic_percent": {"Al": 19.62, "Mg": 3.4, "O": 62.26, "Si": 7.17, "Zr": 7.55}, "how_its_cells_were_made": "The learned potential PET-MAD-S 1.6 cooled 6 melts of about 102 atoms (starting temperature 3000 to 3500 K) at 66 to 77 K/ps, with its pressure corrected to DFT's, to 45% of their starting temperature, and then to 300 K in a few ps. VASP, in r²SCAN+rVV10 without spin, then relaxed each glass's atoms and volume at 0 K. Springs kept the hot anions from pairing. So fast a quench leaves more disorder than a real glass has, and the composition may really crystallise or unmix.", "cell": "Number 5 of 6. One cell's values scatter about the glass's.", "atoms_in_the_cell": {"Al": 20, "Mg": 3, "O": 63, "Si": 7, "Zr": 8}, "structure": {"method": "A learned potential's quench, last relaxed in r²SCAN+rVV10 by our DFT code.", "cubic_cell_side_angstrom": 10.65, "positions_angstrom": {"Al": [[10.12, 5.9, 4.08], [9.2, 2.21, 6.46], [7.54, 7.15, 5.01], [1.73, 4.97, 2.07], [8.3, 9.04, 2.5], [5.66, 3.49, 8.92], [0.77, 0.78, 6.05], [9.74, 9.06, 4.72], [0.07, 3.49, 4.19], [1.86, 1.7, 2.67], [4.44, 5.64, 7.37], [7.35, 10.12, 5.65], [2.26, 5.64, 5.2], [3.62, 7.13, 2.72], [1.48, 7.19, 7.82], [0.54, 1.44, 9.02], [6.72, 6.91, 1.75], [7.41, 4.97, 6.69], [8.9, 7.99, 7.46], [2.35, 9.63, 4.48]], "Mg": [[3.0, 10.0, 7.74], [7.79, 3.97, 2.54], [10.3, 8.76, 9.63]], "O": [[8.86, 9.3, 6.31], [2.54, 6.86, 1.15], [10.32, 1.14, 7.46], [4.99, 7.08, 1.56], [9.27, 4.37, 3.71], [4.79, 7.24, 6.91], [4.95, 1.85, 7.04], [8.58, 3.73, 6.87], [8.01, 1.35, 5.48], [5.76, 4.47, 2.48], [6.02, 3.03, 4.95], [3.93, 2.88, 3.62], [4.17, 3.0, 9.78], [2.0, 7.0, 6.19], [2.42, 8.45, 3.19], [6.79, 5.5, 5.04], [10.6, 8.02, 7.89], [5.85, 4.57, 7.49], [7.51, 8.35, 0.95], [6.46, 4.61, 9.98], [10.53, 7.17, 0.1], [7.93, 6.66, 6.88], [3.63, 4.79, 5.97], [9.16, 5.15, 9.68], [6.6, 1.96, 9.01], [0.34, 0.96, 2.28], [6.7, 10.49, 7.24], [1.05, 5.76, 8.85], [5.43, 1.39, 0.88], [2.93, 5.56, 3.47], [6.96, 10.35, 10.06], [5.79, 7.93, 9.69], [8.23, 9.88, 4.05], [4.61, 7.1, 4.28], [4.59, 0.03, 8.77], [3.71, 5.68, 8.96], [5.82, 0.52, 4.59], [10.06, 8.71, 2.91], [2.46, 0.84, 6.43], [3.77, 9.35, 5.59], [1.31, 2.97, 8.91], [8.68, 10.6, 1.48], [7.84, 5.62, 1.29], [3.54, 9.36, 0.48], [9.4, 7.23, 4.89], [8.18, 3.2, 0.63], [3.14, 4.38, 1.1], [10.59, 2.12, 5.23], [1.89, 0.32, 9.24], [10.0, 1.18, 10.32], [8.4, 8.44, 9.12], [7.31, 2.05, 2.85], [6.41, 8.54, 5.42], [7.45, 7.5, 3.23], [0.66, 4.93, 5.06], [0.68, 9.86, 5.17], [2.63, 8.22, 8.72], [0.36, 9.64, 0.55], [2.65, 0.62, 3.86], [1.27, 3.37, 2.94], [0.49, 6.19, 2.68], [0.77, 4.7, 0.47], [2.85, 1.74, 1.26]], "Si": [[6.88, 1.78, 4.36], [4.84, 8.09, 5.57], [5.8, 0.85, 8.04], [10.23, 0.33, 1.05], [10.63, 5.69, 10.1], [7.12, 8.77, 10.04], [7.91, 4.67, 10.62]], "Zr": [[7.37, 1.3, 0.5], [4.52, 3.07, 1.6], [0.89, 8.01, 1.75], [3.91, 7.59, 10.25], [5.02, 4.73, 4.32], [2.46, 4.22, 9.78], [4.13, 1.52, 5.23], [3.53, 0.51, 10.45]]}}, "density": {"method": "The volume that VASP's r²SCAN+rVV10 gave after the learned potential's quench.", "known_error": "It was 4% from the measured density (root mean square) in 45 oxide glasses and dense films.", "g_per_cm3": 3.5}, "thermal_conductivity": {"method": "Calculated by the harmonic theory of Allen and Feldman, in r²SCAN+rVV10 without spin, by our plane-wave PAW DFT code. That relaxed the cell's atoms again at its volume, to 0.003 eV/Å, and found its force constants by perturbation theory, at 500 eV and Γ. They were interpolated to 4×4×4 wavevectors, with the long-ranged forces of the Born charges. A mode's diffusivity sums its couplings to the others by the heat flux, and we gave that sum's delta function a Gaussian's standard deviation of 1.4 meV, which is four spacings of the lower half of the modes. The modes have Bose–Einstein statistics, and the structure is frozen at every temperature. Anharmonicity, the long free paths of sound waves, any electrons' heat and a film's interfaces are left out.", "known_error": "It usually reads low, and it failed its check on films. For about 55 bulk oxide glasses at room temperature, it gave a median 0.8 of the measured value, and 0.65 to 1.1 for eight in ten. About a quarter of those were measured as diffusivities, which we multiplied by our own heat capacities. For 19 oxide and nitride films the median was 0.8 too, but that range was 0.5 to 1.6, and it predicted the changes between one laboratory's films no better than assuming none. In–Zn and In–Ga–Zn oxides read 0.45 to 0.75, and no oxide of Hf or Zr could be checked. Other temperatures are nearly unchecked, and the cold values can be much lower still, as Si₃N₄'s was at 100 K.", "at_300_k_w_per_m_k": 1.1, "along_x_y_and_z_at_300_k_w_per_m_k": [1.15, 1.11, 1.03], "by_temperature_w_per_m_k": {"100 K": 0.465, "150 K": 0.701, "200 K": 0.876, "250 K": 1.0, "300 K": 1.1, "400 K": 1.22, "500 K": 1.28, "600 K": 1.33}}, "dielectric_response": {"method": "Perturbation theory in r²SCAN+rVV10 by our DFT code, on a shifted 2×2×2 mesh, with the ions' part from the harmonic modes at Γ. One soft mode can dominate that part in a cell.", "known_error": "These weren't themselves checked against measurements. In 356 oxide cells both constants were a median 2% above those of a method in VASP, whose static constant erred by about 25% against measured oxides. That one was 1.6 to 1.8 times too high for five of nine films with much La or Zr, and only 0.4 to 0.6 of the four highest measured constants, those of Nb₂O₅, SrTa₂O₆, LaLuO₃ and a bismuth borate.", "electronic_dielectric_constant": 3.06, "static_dielectric_constant": 9.76, "mean_born_charges_e": {"Al": 2.83, "Mg": 2.03, "O": -1.95, "Si": 3.3, "Zr": 4.6}}, "run_times": ["r²SCAN+rVV10 relaxation, perturbation theory with a field and Allen–Feldman sums in our DFT code (101 atoms): 397 s on 16 vCPUs (AMD EPYC)."]}